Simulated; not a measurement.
{"material": "RhSi on GaP(001)", "family": "semiconductors under one contact", "design": {"semiconductor": "GaP", "face": "(001)", "contact": "RhSi"}, "name": "RhSi on GaP(001)", "semiconductor": "GaP", "semiconductor_face": "(001)", "contact": "RhSi", "contact_structure": "FeSi type", "contact_space_group": "P2_13", "spin": "none, so any magnetic order is left out", "terminating_element": null, "segregated_element": null, "method": "Periodic cells of alternating semiconductor and contact, each with two interfaces and its own orientation of the contact, which takes the strain. The learned potential PET-MAD chose each cell's endings and arrangement. Our DFT code then relaxed all but the semiconductor's middle in r²SCAN (PAW, 480 eV). A barrier joins r²SCAN's Fermi level to the bulk's HSE06 band edges through the electrostatic potential in that middle, with spin–orbit coupling in the valence edge. It and the interface energy are means of the cell's two interfaces. The interface energy is against the bulk semiconductor and the strained contact, whose strain energy is the learned potential's, at the chemical potentials given, which are in the middle of any range that is left free, and against the pure element for any added atoms. That with no reservoir has each cell at the potentials that favour it least, of those that the two crystals allow. A relaxation has settled once its forces are under 0.12 eV/Å and the next step promises under 0.03 eV, or once they are under 0.35 eV/Å and two steps have gained under 0.03 eV.", "check_against_measurements": {"summary": "The calculated electron barriers were compared with 84 published values, for cleanly laid metals and a few silicides on 16 semiconductors, and their difference between two semiconductors under one contact was 0.42 eV off (root mean square), or 0.38 eV without two partly finished cases. Diamond, SiC, GaN and ZnO were then set aside, as their barriers had been 0.6 to 1.2 eV off in separate checks of changing the contact, and on the other eleven it was 0.30 eV off, against 0.58 eV for predicting none, with barriers that were 0.16 eV too low on average, and nearly 0.4 eV on ZnS, ZnTe and CdTe. The difference between two contacts on one III–V crystal was worse than predicting none, and so was that between two nitrides or other such compounds on Si or Ge. On Ge, counting a later comparison, six of the seven contacts that were calculated under 0.35 eV measure 0.49 to 0.60. The ordered alloys, InAs, GaSb, AlSb, AlP, BP, BAs, BeTe, CdSe, the polar faces of CdS, compound contacts on any of these but Si and Ge, hole barriers, interface energies and the effect of changing the face are unchecked.", "properties": {"electron barrier": {"bar": "missed, with an error in a change of 0.42 eV, against a bar of 0.40 and 1.50 for predicting no change, once two partly finished cases are counted", "least_change_taken_as_resolved": "0.45 eV"}}, "failed": {"a barrier's change between two contacts on one III–V crystal": "an error in a change of 0.22 eV, against a bar of 0.40 and 0.17 for predicting no change", "a barrier's change between two nitrides or other such compounds on Si or Ge": "an error in a change of 0.36 eV, against a bar of 0.40 and 0.26 for predicting no change"}}, "notes": ["every interface is clean and at 0 K; the search lets the outer 3 to 4 Å of each crystal mix, which for a reactive metal can take up most or all of the contact, as that may be only 11 Å thick", "the search is short and can miss the lowest arrangement, and the barriers have no image lowering or band bending", "the k-mesh is shifted to leave out the zone's centre, so states at a band's very edge aren't sampled; a negative barrier means that the Fermi level lies in the band, and its size is rough", "VASP supplied the band edges' small steps from the k-mesh to the true extrema, and the spin–orbit shift"], "caution": "Some of these results are doubtful; see the notes after them.", "electron_barrier_eV": 1.32, "hole_barrier_eV": 0.92, "hse06_band_gap_eV": 2.23, "interface_energy_J_per_m2": 1.47, "interface_energy_with_no_reservoir_J_per_m2": 2.04, "values_are": "means over the cells", "cells_without_a_result": 0, "barrier_standard_error_eV": 0.07, "barrier_standard_error_is": "from the 0.14 eV by which such a contact's cells usually scatter", "chemical_potentials_against_the_elements_eV": {"Ga": -0.53, "P": -0.53, "Rh": -0.81, "Si": -0.81}, "cells": [{"contact_face": "(110)", "contact_strains_percent": [0.8, -5.0], "area_angstrom2": 89.1, "formula": "Ga48P54Rh56Si47", "electron_barrier_eV": 1.25, "hole_barrier_eV": 0.99, "interface_energy_J_per_m2": 1.27, "k_mesh": [4, 2, 1], "largest_force_eV_per_angstrom": 0.103, "relaxation_settled": true, "thickest_mixed_layer_angstrom": 0.0, "contact_atoms": 103, "contact_atoms_over_3.6_angstrom_from_the_semiconductors": 68, "structure_from_the_learned_potential": {"lattice_angstrom": [[7.707, 0.0, 0.0], [0.0, 11.561, 0.0], [3.285, -1.895, 38.106]], "species": ["Rh", "Rh", "Si", "Si", "Rh", "Si", "Si", "Si", "Si", "Si", "Si", "Si", "Rh", "Si", "Si", "Rh", "Rh", "Rh", "Rh", "Rh", "Rh", "Rh", "Rh", "P", "P", "Rh", "P", "P", "P", "P", "Ga", "Ga", "Ga", "Ga", "Ga", "Ga", "P", "P", "P", "P", "P", "P", "Ga", "Ga", "Ga", "Ga", "Ga", "Ga", "P", "P", "P", "P", "P", "P", "Ga", "Ga", "Ga", "Ga", "Ga", "Ga", "P", "P", "P", "P", "P", "P", "Ga", "Ga", "Ga", "Ga", "Ga", "Ga", "P", "P", "P", "P", "P", "P", "Ga", "Ga", "Ga", "Ga", "Ga", "Ga", "P", "P", "P", "P", "P", "P", "Ga", "Ga", "Ga", "Ga", "Ga", "Ga", "P", "P", "P", "P", "P", "P", "Ga", "Ga", "Ga", "Ga", "Ga", "Ga", "P", "P", "P", "P", "P", "P", "Ga", "Ga", "Ga", "Ga", "Ga", "Ga", "P", "P", "P", "P", "P", "P", "Rh", "Rh", "Rh", "Rh", "Rh", "Rh", "Rh", "Si", "Rh", "Si", "Rh", "Si", "Rh", "Si", "Si", "Si", "Si", "Si", "Si", "Si", "Rh", "Rh", "Rh", "Si", "Si", "Rh", "Rh", "Rh", "Rh", "Rh", "Rh", "Rh", "Rh", "Rh", "Si", "Si", "Si", "Si", "Si", "Si", "Si", "Si", "Si", "Si", "Si", "Si", "Rh", "Rh", "Rh", "Rh", "Rh", "Rh", "Rh", "Rh", "Rh", "Rh", "Rh", "Rh", "Si", "Si", "Si", "Si", "Si", "Si", "Si", "Si", "Si", "Si", "Si", "Si", "Rh", "Rh", "Rh", "Rh", "Rh", "Rh", "Rh", "Rh", "Rh"], "cartesian_positions_angstrom": [[1.864, 5.818, -14.122], [6.995, 2.008, -14.047], [3.633, 0.582, -13.977], [1.027, 8.242, -14.054], [4.435, 9.749, -13.977], [6.253, 4.425, -14.0], [3.561, 7.373, -13.508], [1.04, 3.69, -13.398], [6.171, 11.293, -13.315], [1.109, 0.713, -12.933], [3.633, 4.598, -12.933], [6.217, 8.261, -13.024], [0.364, 10.063, -12.434], [2.68, 9.786, -12.339], [5.313, 2.164, -12.334], [5.51, 5.97, -12.392], [2.908, 2.39, -12.247], [1.639, 7.656, -11.909], [4.238, 11.522, -11.695], [7.036, 3.714, -11.707], [4.277, 8.158, -11.451], [1.883, 4.91, -11.253], [7.08, 0.868, -11.234], [7.435, 5.809, -10.717], [1.034, 2.488, -10.773], [6.903, 8.023, -10.845], [3.927, 6.051, -10.59], [3.851, 1.665, -10.193], [7.617, 10.226, -10.193], [3.77, 9.884, -10.049], [5.944, 1.816, -9.078], [5.737, 5.731, -8.944], [1.89, 5.731, -8.913], [1.79, 9.772, -8.83], [5.73, 9.611, -8.819], [2.018, 1.927, -8.692], [5.854, 3.768, -7.621], [1.884, 7.713, -7.601], [5.765, 7.652, -7.521], [1.992, 3.892, -7.436], [5.769, 0.02, -7.491], [1.877, 0.031, -7.364], [3.868, 0.01, -6.107], [3.96, 3.845, -6.138], [3.826, 7.705, -6.16], [-0.068, 0.01, -6.086], [0.006, 3.855, -6.138], [-0.014, 7.697, -6.15], [3.854, 1.927, -4.769], [3.854, 5.781, -4.769], [3.854, 9.634, -4.769], [0.0, 1.927, -4.769], [0.0, 5.781, -4.769], [0.0, 9.634, -4.769], [5.781, 9.634, -3.406], [5.781, 1.927, -3.406], [5.781, 5.781, -3.406], [1.927, 9.634, -3.406], [1.927, 1.927, -3.406], [1.927, 5.781, -3.406], [5.781, 0.0, -2.044], [5.781, 3.854, -2.044], [5.781, 7.708, -2.044], [1.927, 0.0, -2.044], [1.927, 3.854, -2.044], [1.927, 7.708, -2.044], [0.0, 7.708, -0.681], [0.0, 0.0, -0.681], [0.0, 3.854, -0.681], [3.854, 7.708, -0.681], [3.854, 0.0, -0.681], [3.854, 3.854, -0.681], [0.0, 9.634, 0.681], [0.0, 1.927, 0.681], [0.0, 5.781, 0.681], [3.854, 9.634, 0.681], [3.854, 1.927, 0.681], [3.854, 5.781, 0.681], [1.927, 5.781, 2.044], [1.927, 9.634, 2.044], [1.927, 1.927, 2.044], [5.781, 5.781, 2.044], [5.781, 9.634, 2.044], [5.781, 1.927, 2.044], [1.927, 7.708, 3.406], [1.927, 0.0, 3.406], [1.927, 3.854, 3.406], [5.781, 7.708, 3.406], [5.781, 0.0, 3.406], [5.781, 3.854, 3.406], [3.854, 3.854, 4.769], [3.854, 7.708, 4.769], [3.854, 0.0, 4.769], [7.708, 3.854, 4.769], [7.708, 7.708, 4.769], [7.708, 0.0, 4.769], [3.838, 5.786, 6.141], [3.827, 9.63, 6.131], [3.892, 1.926, 6.128], [7.688, 5.789, 6.141], [7.698, 9.622, 6.13], [7.726, 1.926, 6.127], [1.96, 1.915, 7.464], [5.76, 9.598, 7.474], [1.905, 5.811, 7.503], [5.815, 1.946, 7.509], [1.904, 9.644, 7.512], [5.762, 5.794, 7.514], [1.953, 3.843, 8.794], [5.91, 11.53, 8.799], [2.069, 11.571, 8.873], [5.785, 3.877, 8.908], [5.599, 7.706, 8.904], [1.826, 7.739, 8.919], [0.047, 3.833, 10.165], [0.134, 11.524, 10.166], [7.554, 7.696, 10.175], [4.055, 11.463, 10.232], [3.822, 3.841, 10.267], [3.679, 7.664, 10.422], [4.191, 1.867, 11.492], [3.311, 5.682, 11.701], [0.486, 1.96, 11.761], [3.898, 9.647, 11.726], [7.206, 5.912, 11.784], [0.234, 10.172, 12.09], [6.376, 0.393, 12.421], [1.054, 4.348, 12.441], [6.979, 8.12, 12.602], [5.225, 5.802, 13.012], [2.466, 1.829, 13.036], [2.309, 10.376, 13.232], [5.087, 2.84, 13.453], [1.424, 8.256, 13.696], [5.051, 9.821, 13.799], [4.316, 0.566, 13.88], [2.57, 6.173, 13.956], [6.899, 4.442, 13.963], [7.711, 2.202, 14.035], [4.446, 7.556, 14.4], [1.885, 3.688, 14.542], [6.912, 11.321, 14.582], [1.731, 0.603, 14.952], [4.381, 4.58, 14.952], [6.884, 8.466, 14.964], [3.349, 9.94, 15.5], [6.269, 6.171, 15.614], [0.943, 9.951, 15.628], [3.54, 2.237, 15.687], [0.897, 6.149, 15.619], [5.949, 2.311, 15.67], [5.096, 11.497, 16.252], [7.734, 3.825, 16.377], [2.568, 7.677, 16.371], [5.124, 8.633, 16.594], [7.675, 0.919, 16.668], [2.604, 4.788, 16.626], [7.689, 7.903, 17.351], [2.536, 0.105, 17.316], [5.143, 4.037, 17.312], [6.883, 10.236, 17.35], [1.78, 2.516, 17.344], [4.382, 6.413, 17.309], [1.787, 9.406, 17.925], [4.334, 1.676, 17.915], [6.938, 5.572, 17.913], [4.332, 10.326, 18.346], [6.918, 2.617, 18.367], [1.793, 6.476, 18.359], [5.98, 8.069, 19.018], [0.821, 0.342, 18.997], [3.415, 4.219, 18.989], [3.608, 8.085, 19.009], [6.12, 0.346, 18.993], [1.024, 4.218, 19.017], [2.565, 1.898, 19.647], [5.159, 5.76, 19.671], [7.705, 9.618, 19.703], [2.56, 10.568, 20.042], [5.139, 2.857, 20.006], [7.722, 6.722, 20.024], [5.137, 9.839, 20.699], [7.701, 2.046, 20.679], [2.586, 5.951, 20.658], [4.339, 0.604, 20.722], [6.933, 4.451, 20.706], [1.79, 8.323, 20.728], [6.922, 11.342, 21.326], [1.789, 3.62, 21.286], [4.358, 7.485, 21.29], [1.776, 0.676, 21.75], [4.369, 4.528, 21.722], [6.939, 8.406, 21.757], [3.408, 9.984, 22.41], [5.973, 2.262, 22.382], [0.85, 6.136, 22.368], [0.998, 9.983, 22.403], [3.566, 2.247, 22.336], [6.169, 6.127, 22.362], [7.723, 3.819, 22.995], [2.563, 7.679, 23.024], [5.15, 11.55, 23.139], [7.718, 0.933, 23.426], [2.575, 4.771, 23.329], [5.148, 8.621, 23.327]]}, "structure_relaxed_in_r2scan": {"lattice_angstrom": [[7.707, 0.0, 0.0], [0.0, 11.561, 0.0], [3.252, -1.907, 38.131]], "species": ["Rh", "Rh", "Si", "Si", "Rh", "Si", "Si", "Si", "Si", "Si", "Si", "Si", "Rh", "Si", "Si", "Rh", "Rh", "Rh", "Rh", "Rh", "Rh", "Rh", "Rh", "P", "P", "Rh", "P", "P", "P", "P", "Ga", "Ga", "Ga", "Ga", "Ga", "Ga", "P", "P", "P", "P", "P", "P", "Ga", "Ga", "Ga", "Ga", "Ga", "Ga", "P", "P", "P", "P", "P", "P", "Ga", "Ga", "Ga", "Ga", "Ga", "Ga", "P", "P", "P", "P", "P", "P", "Ga", "Ga", "Ga", "Ga", "Ga", "Ga", "P", "P", "P", "P", "P", "P", "Ga", "Ga", "Ga", "Ga", "Ga", "Ga", "P", "P", "P", "P", "P", "P", "Ga", "Ga", "Ga", "Ga", "Ga", "Ga", "P", "P", "P", "P", "P", "P", "Ga", "Ga", "Ga", "Ga", "Ga", "Ga", "P", "P", "P", "P", "P", "P", "Ga", "Ga", "Ga", "Ga", "Ga", "Ga", "P", "P", "P", "P", "P", "P", "Rh", "Rh", "Rh", "Rh", "Rh", "Rh", "Rh", "Si", "Rh", "Si", "Rh", "Si", "Rh", "Si", "Si", "Si", "Si", "Si", "Si", "Si", "Rh", "Rh", "Rh", "Si", "Si", "Rh", "Rh", "Rh", "Rh", "Rh", "Rh", "Rh", "Rh", "Rh", "Si", "Si", "Si", "Si", "Si", "Si", "Si", "Si", "Si", "Si", "Si", "Si", "Rh", "Rh", "Rh", "Rh", "Rh", "Rh", "Rh", "Rh", "Rh", "Rh", "Rh", "Rh", "Si", "Si", "Si", "Si", "Si", "Si", "Si", "Si", "Si", "Si", "Si", "Si", "Rh", "Rh", "Rh", "Rh", "Rh", "Rh", "Rh", "Rh", "Rh"], "cartesian_positions_angstrom": [[1.899, 5.837, -14.15], [7.018, 2.05, -14.047], [3.656, 0.599, -14.002], [1.055, 8.284, -14.063], [4.469, 9.744, -13.956], [6.278, 4.451, -14.015], [3.607, 7.372, -13.523], [1.067, 3.713, -13.412], [6.174, 11.343, -13.342], [1.116, 0.764, -12.975], [3.651, 4.582, -12.974], [6.242, 8.256, -13.043], [0.373, 10.126, -12.436], [2.69, 9.766, -12.37], [5.324, 2.217, -12.356], [5.514, 5.949, -12.385], [2.936, 2.386, -12.22], [1.663, 7.669, -11.934], [4.235, 11.514, -11.689], [7.041, 3.718, -11.703], [4.291, 8.141, -11.445], [1.865, 4.893, -11.274], [7.078, 0.899, -11.264], [7.372, 5.802, -10.701], [1.055, 2.503, -10.777], [6.956, 8.046, -10.886], [3.946, 6.045, -10.585], [3.838, 1.636, -10.176], [7.63, 10.25, -10.199], [3.786, 9.894, -10.047], [5.946, 1.812, -9.104], [5.739, 5.733, -8.921], [1.884, 5.698, -8.942], [1.8, 9.757, -8.843], [5.758, 9.621, -8.825], [2.008, 1.917, -8.697], [5.842, 3.758, -7.609], [1.879, 7.698, -7.618], [5.757, 7.663, -7.508], [1.977, 3.876, -7.43], [5.762, 0.018, -7.486], [1.871, 0.015, -7.368], [3.863, 0.01, -6.112], [3.952, 3.842, -6.141], [3.815, 7.703, -6.168], [-0.07, 0.006, -6.088], [-0.007, 3.854, -6.138], [-0.013, 7.694, -6.157], [3.854, 1.927, -4.769], [3.854, 5.781, -4.769], [3.854, 9.634, -4.769], [0.0, 1.927, -4.769], [0.0, 5.781, -4.769], [0.0, 9.634, -4.769], [5.781, 9.634, -3.406], [5.781, 1.927, -3.406], [5.781, 5.781, -3.406], [1.927, 9.634, -3.406], [1.927, 1.927, -3.406], [1.927, 5.781, -3.406], [5.781, 0.0, -2.044], [5.781, 3.854, -2.044], [5.781, 7.708, -2.044], [1.927, 0.0, -2.044], [1.927, 3.854, -2.044], [1.927, 7.708, -2.044], [0.0, 7.708, -0.681], [0.0, 0.0, -0.681], [0.0, 3.854, -0.681], [3.854, 7.708, -0.681], [3.854, 0.0, -0.681], [3.854, 3.854, -0.681], [0.0, 9.634, 0.681], [0.0, 1.927, 0.681], [0.0, 5.781, 0.681], [3.854, 9.634, 0.681], [3.854, 1.927, 0.681], [3.854, 5.781, 0.681], [1.927, 5.781, 2.044], [1.927, 9.634, 2.044], [1.927, 1.927, 2.044], [5.781, 5.781, 2.044], [5.781, 9.634, 2.044], [5.781, 1.927, 2.044], [1.927, 7.708, 3.406], [1.927, 0.0, 3.406], [1.927, 3.854, 3.406], [5.781, 7.708, 3.406], [5.781, 0.0, 3.406], [5.781, 3.854, 3.406], [3.854, 3.854, 4.769], [3.854, 7.708, 4.769], [3.854, 0.0, 4.769], [7.708, 3.854, 4.769], [7.708, 7.708, 4.769], [7.708, 0.0, 4.769], [3.848, 5.784, 6.142], [3.836, 9.63, 6.13], [3.884, 1.927, 6.128], [7.695, 5.785, 6.147], [7.696, 9.622, 6.126], [7.718, 1.928, 6.132], [1.953, 1.923, 7.471], [5.766, 9.594, 7.483], [1.918, 5.797, 7.511], [5.803, 1.945, 7.512], [1.905, 9.638, 7.494], [5.769, 5.798, 7.524], [1.953, 3.837, 8.832], [5.899, 11.532, 8.802], [2.06, 11.562, 8.853], [5.758, 3.876, 8.912], [5.614, 7.708, 8.922], [1.857, 7.739, 8.898], [0.015, 3.819, 10.17], [0.137, 11.506, 10.157], [7.597, 7.645, 10.158], [4.027, 11.421, 10.216], [3.82, 3.796, 10.326], [3.684, 7.637, 10.422], [4.237, 1.796, 11.502], [3.288, 5.678, 11.709], [0.512, 1.939, 11.731], [3.871, 9.622, 11.708], [7.205, 5.894, 11.733], [0.195, 10.177, 12.1], [6.358, 0.372, 12.415], [1.06, 4.349, 12.431], [6.963, 8.119, 12.57], [5.219, 5.864, 13.008], [2.466, 1.859, 13.052], [2.298, 10.373, 13.226], [5.077, 2.886, 13.468], [1.406, 8.259, 13.688], [5.015, 9.803, 13.77], [4.312, 0.582, 13.889], [2.572, 6.15, 13.934], [6.893, 4.481, 13.934], [7.707, 2.21, 13.99], [4.414, 7.549, 14.483], [1.885, 3.686, 14.558], [6.911, 11.315, 14.578], [1.723, 0.607, 14.943], [4.406, 4.602, 14.977], [6.847, 8.477, 14.957], [3.346, 9.927, 15.53], [6.27, 6.188, 15.592], [0.936, 9.935, 15.59], [3.556, 2.234, 15.669], [0.891, 6.159, 15.607], [5.953, 2.329, 15.654], [5.091, 11.482, 16.22], [7.742, 3.85, 16.324], [2.573, 7.683, 16.34], [5.131, 8.652, 16.654], [7.665, 0.948, 16.67], [2.609, 4.812, 16.634], [7.698, 7.89, 17.337], [2.525, 0.103, 17.279], [5.155, 4.027, 17.312], [6.901, 10.252, 17.354], [1.786, 2.534, 17.334], [4.383, 6.419, 17.336], [1.783, 9.407, 17.929], [4.333, 1.677, 17.912], [6.935, 5.585, 17.919], [4.332, 10.327, 18.365], [6.919, 2.633, 18.369], [1.786, 6.495, 18.375], [5.974, 8.07, 19.024], [0.819, 0.348, 18.998], [3.418, 4.211, 18.995], [3.57, 8.082, 19.024], [6.108, 0.36, 18.986], [1.018, 4.226, 18.99], [2.559, 1.905, 19.63], [5.148, 5.78, 19.656], [7.702, 9.64, 19.684], [2.563, 10.589, 20.057], [5.138, 2.872, 20.031], [7.718, 6.74, 20.051], [5.138, 9.796, 20.707], [7.702, 2.047, 20.683], [2.58, 5.921, 20.68], [4.344, 0.609, 20.724], [6.932, 4.468, 20.706], [1.783, 8.331, 20.732], [6.924, 11.334, 21.32], [1.793, 3.616, 21.283], [4.353, 7.486, 21.308], [1.774, 0.69, 21.754], [4.36, 4.542, 21.726], [6.947, 8.413, 21.78], [3.415, 9.994, 22.409], [5.98, 2.27, 22.384], [0.847, 6.139, 22.377], [1.012, 9.988, 22.434], [3.563, 2.269, 22.359], [6.153, 6.146, 22.378], [7.732, 3.825, 22.999], [2.565, 7.696, 23.029], [5.138, 11.58, 23.104], [7.708, 0.925, 23.44], [2.557, 4.783, 23.382], [5.154, 8.656, 23.384]]}}, {"contact_face": "(110)", "contact_strains_percent": [0.8, -5.0], "area_angstrom2": 89.1, "formula": "Ga48P54Rh48Si42", "electron_barrier_eV": 1.4, "hole_barrier_eV": 0.83, "interface_energy_J_per_m2": 1.27, "rough_electron_barriers_at_the_semiconductors_upper_and_lower_faces_from_the_field_in_its_middle_eV": [1.47, 1.33], "k_mesh": [4, 2, 1], "largest_force_eV_per_angstrom": 0.069, "relaxation_settled": true, "thickest_mixed_layer_angstrom": 0.0, "contact_atoms": 90, "contact_atoms_over_3.6_angstrom_from_the_semiconductors": 56, "structure_from_the_learned_potential": {"lattice_angstrom": [[7.707, 0.0, 0.0], [0.0, 11.561, 0.0], [1.396, -5.497, 36.263]], "species": ["Si", "Si", "Si", "Si", "Si", "Si", "Rh", "Rh", "Si", "Rh", "Si", "Si", "Rh", "Rh", "Rh", "Rh", "Rh", "Si", "Si", "Rh", "Rh", "Rh", "Si", "Rh", "P", "P", "P", "P", "P", "P", "Ga", "Ga", "Ga", "Ga", "Ga", "Ga", "P", "P", "P", "P", "P", "P", "Ga", "Ga", "Ga", "Ga", "Ga", "Ga", "P", "P", "P", "P", "P", "P", "Ga", "Ga", "Ga", "Ga", "Ga", "Ga", "P", "P", "P", "P", "P", "P", "Ga", "Ga", "Ga", "Ga", "Ga", "Ga", "P", "P", "P", "P", "P", "P", "Ga", "Ga", "Ga", "Ga", "Ga", "Ga", "P", "P", "P", "P", "P", "P", "Ga", "Ga", "Ga", "Ga", "Ga", "Ga", "P", "P", "P", "P", "P", "P", "Ga", "Ga", "Ga", "Ga", "Ga", "Ga", "P", "P", "P", "P", "P", "P", "Ga", "Ga", "Ga", "Ga", "Ga", "Ga", "P", "P", "P", "P", "P", "P", "Si", "Rh", "Rh", "Rh", "Si", "Si", "Rh", "Rh", "Rh", "Rh", "Rh", "Rh", "Si", "Si", "Si", "Rh", "Rh", "Rh", "Si", "Si", "Si", "Si", "Si", "Si", "Si", "Si", "Si", "Rh", "Rh", "Rh", "Rh", "Rh", "Rh", "Rh", "Rh", "Rh", "Rh", "Rh", "Rh", "Si", "Si", "Si", "Si", "Si", "Si", "Si", "Si", "Si", "Si", "Si", "Si", "Rh", "Rh", "Rh", "Rh", "Rh", "Rh", "Rh", "Rh", "Rh", "Rh", "Rh", "Rh", "Si", "Si", "Si"], "cartesian_positions_angstrom": [[4.514, 0.362, -14.341], [7.144, 8.055, -14.276], [1.911, 4.194, -14.244], [4.552, 3.316, -13.904], [7.167, 11.056, -13.867], [1.979, 7.159, -13.784], [6.337, 1.829, -13.38], [3.672, 5.57, -13.337], [4.599, 8.004, -13.238], [1.27, 9.448, -13.252], [7.151, 4.189, -13.093], [1.935, 0.254, -13.052], [6.364, 6.446, -12.542], [1.153, 2.596, -12.553], [3.821, 10.192, -12.484], [3.739, 1.566, -12.363], [6.437, 9.317, -12.374], [2.895, 3.855, -11.675], [5.467, 0.11, -11.834], [5.209, 4.021, -11.592], [7.706, 0.094, -11.514], [2.966, 7.569, -11.502], [0.486, 7.83, -11.515], [1.164, 5.41, -11.523], [4.762, 6.192, -10.833], [7.3, 4.176, -10.405], [3.667, 9.439, -10.287], [7.61, 9.677, -10.19], [4.085, 2.26, -10.169], [0.174, 1.992, -10.112], [1.908, 5.955, -9.228], [5.638, 9.476, -8.915], [1.884, 9.756, -8.843], [2.095, 2.097, -8.783], [5.873, 5.585, -8.796], [5.917, 1.81, -8.738], [1.898, 7.731, -7.585], [1.955, 4.072, -7.562], [5.803, 7.596, -7.503], [1.953, 0.105, -7.486], [5.76, 11.416, -7.497], [5.752, 3.748, -7.383], [3.86, -0.002, -6.117], [3.803, 3.87, -6.102], [3.835, 7.683, -6.167], [-0.002, -0.002, -6.139], [0.041, 3.876, -6.135], [0.017, 7.699, -6.135], [3.854, 1.927, -4.769], [3.854, 5.781, -4.769], [3.854, 9.634, -4.769], [0.0, 1.927, -4.769], [0.0, 5.781, -4.769], [0.0, 9.634, -4.769], [5.781, 9.634, -3.406], [5.781, 1.927, -3.406], [5.781, 5.781, -3.406], [1.927, 9.634, -3.406], [1.927, 1.927, -3.406], [1.927, 5.781, -3.406], [5.781, 0.0, -2.044], [5.781, 3.854, -2.044], [5.781, 7.708, -2.044], [1.927, 0.0, -2.044], [1.927, 3.854, -2.044], [1.927, 7.708, -2.044], [0.0, 7.708, -0.681], [0.0, 0.0, -0.681], [0.0, 3.854, -0.681], [3.854, 7.708, -0.681], [3.854, 0.0, -0.681], [3.854, 3.854, -0.681], [0.0, 9.634, 0.681], [0.0, 1.927, 0.681], [0.0, 5.781, 0.681], [3.854, 9.634, 0.681], [3.854, 1.927, 0.681], [3.854, 5.781, 0.681], [1.927, 5.781, 2.044], [1.927, 9.634, 2.044], [1.927, 1.927, 2.044], [5.781, 5.781, 2.044], [5.781, 9.634, 2.044], [5.781, 1.927, 2.044], [1.927, 7.708, 3.406], [1.927, 0.0, 3.406], [1.927, 3.854, 3.406], [5.781, 7.708, 3.406], [5.781, 0.0, 3.406], [5.781, 3.854, 3.406], [3.854, 3.854, 4.769], [3.854, 7.708, 4.769], [3.854, 0.0, 4.769], [7.708, 3.854, 4.769], [7.708, 7.708, 4.769], [7.708, 0.0, 4.769], [3.864, 5.761, 6.165], [3.855, 9.644, 6.14], [3.843, 1.934, 6.137], [7.705, 5.767, 6.134], [7.7, 9.633, 6.104], [7.706, 1.939, 6.109], [1.901, 9.657, 7.471], [5.79, 1.971, 7.474], [5.802, 9.632, 7.49], [1.904, 1.951, 7.494], [1.909, 5.73, 7.514], [5.809, 5.765, 7.543], [1.925, 7.711, 8.789], [5.917, 0.045, 8.8], [1.872, 0.028, 8.841], [5.813, 7.716, 8.871], [1.798, 3.81, 8.935], [5.765, 3.825, 8.939], [3.914, 11.488, 9.966], [3.826, 7.651, 10.169], [0.073, 7.73, 10.224], [3.771, 3.87, 10.217], [0.01, 0.094, 10.431], [7.62, 3.588, 10.467], [4.04, 9.65, 11.425], [7.256, 5.812, 11.559], [3.58, 5.793, 11.564], [0.463, 9.634, 11.623], [3.838, 1.889, 11.628], [5.765, 0.788, 12.11], [1.961, 0.687, 12.402], [0.036, 2.008, 12.445], [2.395, 10.004, 12.88], [5.37, 6.028, 12.911], [5.824, 8.264, 13.012], [0.817, 4.303, 13.008], [5.048, 10.477, 13.437], [2.548, 2.72, 13.591], [0.11, 6.545, 13.73], [2.708, 5.618, 13.735], [7.603, 9.476, 13.888], [5.167, 1.875, 14.028], [1.747, 8.013, 14.39], [4.367, 4.133, 14.433], [6.804, 0.204, 14.516], [6.755, 4.111, 14.636], [4.061, 8.057, 14.652], [1.379, 0.368, 14.688], [3.296, 10.326, 15.145], [0.791, 2.605, 15.222], [5.936, 6.394, 15.248], [3.357, 1.65, 15.626], [5.888, 9.356, 15.642], [0.853, 5.495, 15.682], [5.945, 2.484, 16.257], [0.774, 10.187, 16.248], [3.366, 6.353, 16.186], [5.119, 0.059, 16.23], [7.718, 7.842, 16.256], [2.619, 4.007, 16.228], [7.675, 0.899, 17.03], [2.562, 8.607, 16.986], [5.171, 4.739, 16.959], [2.558, 11.503, 17.297], [5.14, 7.637, 17.288], [7.752, 3.784, 17.321], [4.134, 2.238, 17.937], [6.677, 9.944, 17.943], [1.585, 6.092, 17.949], [1.744, 2.232, 17.965], [4.287, 9.951, 17.955], [6.889, 6.108, 17.942], [0.776, 8.362, 18.581], [3.366, 4.498, 18.586], [5.9, 0.651, 18.602], [0.774, 11.313, 19.064], [3.357, 7.449, 19.035], [5.937, 3.591, 19.042], [3.357, 0.576, 19.614], [5.908, 8.282, 19.605], [0.803, 4.417, 19.619], [2.564, 9.789, 19.674], [5.128, 5.896, 19.64], [7.72, 2.042, 19.691], [5.131, 10.535, 20.288], [7.702, 6.675, 20.259], [2.579, 2.8, 20.302], [7.701, 9.588, 20.596], [2.567, 5.705, 20.67], [5.147, 1.88, 20.668], [1.59, 0.294, 21.428], [4.112, 8.023, 21.328], [6.697, 4.196, 21.332], [6.882, 0.323, 21.328], [1.739, 8.018, 21.284], [4.32, 4.172, 21.347]]}, "structure_relaxed_in_r2scan": {"lattice_angstrom": [[7.707, 0.0, 0.0], [0.0, 11.561, 0.0], [1.345, -5.454, 36.29]], "species": ["Si", "Si", "Si", "Si", "Si", "Si", "Rh", "Rh", "Si", "Rh", "Si", "Si", "Rh", "Rh", "Rh", "Rh", "Rh", "Si", "Si", "Rh", "Rh", "Rh", "Si", "Rh", "P", "P", "P", "P", "P", "P", "Ga", "Ga", "Ga", "Ga", "Ga", "Ga", "P", "P", "P", "P", "P", "P", "Ga", "Ga", "Ga", "Ga", "Ga", "Ga", "P", "P", "P", "P", "P", "P", "Ga", "Ga", "Ga", "Ga", "Ga", "Ga", "P", "P", "P", "P", "P", "P", "Ga", "Ga", "Ga", "Ga", "Ga", "Ga", "P", "P", "P", "P", "P", "P", "Ga", "Ga", "Ga", "Ga", "Ga", "Ga", "P", "P", "P", "P", "P", "P", "Ga", "Ga", "Ga", "Ga", "Ga", "Ga", "P", "P", "P", "P", "P", "P", "Ga", "Ga", "Ga", "Ga", "Ga", "Ga", "P", "P", "P", "P", "P", "P", "Ga", "Ga", "Ga", "Ga", "Ga", "Ga", "P", "P", "P", "P", "P", "P", "Si", "Rh", "Rh", "Rh", "Si", "Si", "Rh", "Rh", "Rh", "Rh", "Rh", "Rh", "Si", "Si", "Si", "Rh", "Rh", "Rh", "Si", "Si", "Si", "Si", "Si", "Si", "Si", "Si", "Si", "Rh", "Rh", "Rh", "Rh", "Rh", "Rh", "Rh", "Rh", "Rh", "Rh", "Rh", "Rh", "Si", "Si", "Si", "Si", "Si", "Si", "Si", "Si", "Si", "Si", "Si", "Si", "Rh", "Rh", "Rh", "Rh", "Rh", "Rh", "Rh", "Rh", "Rh", "Rh", "Rh", "Rh", "Si", "Si", "Si"], "cartesian_positions_angstrom": [[4.547, 0.333, -14.364], [7.191, 8.024, -14.29], [1.95, 4.192, -14.265], [4.557, 3.278, -13.915], [7.174, 11.02, -13.881], [1.997, 7.099, -13.811], [6.349, 1.763, -13.38], [3.722, 5.548, -13.34], [4.6, 7.984, -13.258], [1.288, 9.397, -13.262], [7.158, 4.161, -13.134], [1.947, 0.252, -13.097], [6.368, 6.423, -12.544], [1.163, 2.594, -12.552], [3.831, 10.16, -12.473], [3.78, 1.547, -12.362], [6.456, 9.287, -12.399], [2.906, 3.845, -11.682], [5.512, 0.05, -11.856], [5.233, 4.002, -11.603], [7.736, 0.09, -11.473], [2.988, 7.546, -11.511], [0.486, 7.788, -11.532], [1.189, 5.393, -11.526], [4.786, 6.18, -10.86], [7.287, 4.231, -10.416], [3.659, 9.415, -10.277], [7.585, 9.633, -10.211], [4.064, 2.285, -10.168], [0.162, 2.046, -10.148], [1.973, 5.948, -9.236], [5.628, 9.47, -8.911], [1.872, 9.775, -8.862], [2.076, 2.093, -8.786], [5.895, 5.628, -8.814], [5.913, 1.825, -8.761], [1.886, 7.745, -7.593], [1.96, 4.067, -7.554], [5.798, 7.609, -7.485], [1.939, 0.108, -7.489], [5.759, 11.429, -7.51], [5.756, 3.771, -7.405], [3.857, -0.002, -6.123], [3.812, 3.865, -6.107], [3.822, 7.684, -6.168], [-0.01, -0.001, -6.14], [0.036, 3.877, -6.139], [0.016, 7.702, -6.133], [3.854, 1.927, -4.769], [3.854, 5.781, -4.769], [3.854, 9.634, -4.769], [0.0, 1.927, -4.769], [0.0, 5.781, -4.769], [0.0, 9.634, -4.769], [5.781, 9.634, -3.406], [5.781, 1.927, -3.406], [5.781, 5.781, -3.406], [1.927, 9.634, -3.406], [1.927, 1.927, -3.406], [1.927, 5.781, -3.406], [5.781, 0.0, -2.044], [5.781, 3.854, -2.044], [5.781, 7.708, -2.044], [1.927, 0.0, -2.044], [1.927, 3.854, -2.044], [1.927, 7.708, -2.044], [0.0, 7.708, -0.681], [0.0, 0.0, -0.681], [0.0, 3.854, -0.681], [3.854, 7.708, -0.681], [3.854, 0.0, -0.681], [3.854, 3.854, -0.681], [0.0, 9.634, 0.681], [0.0, 1.927, 0.681], [0.0, 5.781, 0.681], [3.854, 9.634, 0.681], [3.854, 1.927, 0.681], [3.854, 5.781, 0.681], [1.927, 5.781, 2.044], [1.927, 9.634, 2.044], [1.927, 1.927, 2.044], [5.781, 5.781, 2.044], [5.781, 9.634, 2.044], [5.781, 1.927, 2.044], [1.927, 7.708, 3.406], [1.927, 0.0, 3.406], [1.927, 3.854, 3.406], [5.781, 7.708, 3.406], [5.781, 0.0, 3.406], [5.781, 3.854, 3.406], [3.854, 3.854, 4.769], [3.854, 7.708, 4.769], [3.854, 0.0, 4.769], [7.708, 3.854, 4.769], [7.708, 7.708, 4.769], [7.708, 0.0, 4.769], [3.873, 5.763, 6.162], [3.873, 9.642, 6.139], [3.859, 1.933, 6.136], [7.717, 5.767, 6.138], [7.726, 9.632, 6.107], [7.725, 1.939, 6.113], [1.927, 9.656, 7.477], [5.806, 1.963, 7.47], [5.824, 9.629, 7.483], [1.928, 1.95, 7.497], [1.928, 5.731, 7.517], [5.82, 5.758, 7.54], [1.941, 7.712, 8.793], [5.982, 0.036, 8.787], [1.954, 0.028, 8.852], [5.835, 7.711, 8.867], [1.841, 3.811, 8.939], [5.782, 3.819, 8.941], [4.009, 11.475, 9.995], [3.854, 7.638, 10.158], [0.093, 7.733, 10.237], [3.806, 3.845, 10.244], [0.093, 0.135, 10.412], [7.649, 3.567, 10.437], [4.02, 9.627, 11.433], [7.234, 5.813, 11.558], [3.571, 5.792, 11.556], [0.473, 9.653, 11.604], [3.894, 1.931, 11.756], [5.805, 0.743, 12.055], [2.034, 0.693, 12.418], [0.083, 1.957, 12.358], [2.383, 9.988, 12.903], [5.353, 6.043, 12.919], [5.781, 8.274, 12.962], [0.762, 4.278, 12.995], [5.016, 10.447, 13.444], [2.463, 2.733, 13.678], [0.108, 6.52, 13.745], [2.71, 5.62, 13.717], [7.575, 9.477, 13.879], [5.09, 1.884, 13.954], [1.724, 8.03, 14.405], [4.31, 4.125, 14.508], [6.761, 0.245, 14.463], [6.695, 4.142, 14.635], [4.054, 8.032, 14.633], [1.344, 0.368, 14.675], [3.25, 10.307, 15.167], [0.706, 2.608, 15.258], [5.892, 6.422, 15.268], [3.32, 1.64, 15.649], [5.857, 9.348, 15.648], [0.796, 5.477, 15.711], [5.888, 2.489, 16.221], [0.738, 10.206, 16.25], [3.346, 6.364, 16.21], [5.094, 0.053, 16.204], [7.684, 7.842, 16.244], [2.575, 4.024, 16.253], [7.647, 0.925, 17.014], [2.535, 8.626, 16.942], [5.134, 4.748, 16.955], [2.535, 11.518, 17.311], [5.107, 7.662, 17.342], [7.703, 3.805, 17.358], [4.1, 2.237, 17.93], [6.656, 9.965, 17.95], [1.554, 6.109, 17.966], [1.707, 2.248, 17.973], [4.258, 9.954, 17.956], [6.853, 6.116, 17.954], [0.754, 8.379, 18.572], [3.33, 4.51, 18.598], [5.87, 0.667, 18.59], [0.748, 11.315, 19.068], [3.326, 7.444, 19.056], [5.906, 3.579, 19.057], [3.328, 0.582, 19.636], [5.875, 8.296, 19.63], [0.782, 4.435, 19.638], [2.545, 9.77, 19.677], [5.105, 5.87, 19.657], [7.7, 2.038, 19.72], [5.106, 10.554, 20.29], [7.674, 6.698, 20.26], [2.567, 2.816, 20.284], [7.677, 9.592, 20.636], [2.55, 5.72, 20.729], [5.131, 1.898, 20.702], [1.54, 0.298, 21.444], [4.059, 8.034, 21.374], [6.674, 4.21, 21.364], [6.855, 0.315, 21.348], [1.696, 8.023, 21.302], [4.288, 4.162, 21.372]]}}, {"contact_face": "(100)", "contact_strains_percent": [4.1, 4.1], "area_angstrom2": 118.8, "formula": "Ga64P68Rh70Si68", "electron_barrier_eV": 1.27, "hole_barrier_eV": 0.96, "interface_energy_J_per_m2": 1.65, "rough_electron_barriers_at_the_semiconductors_upper_and_lower_faces_from_the_field_in_its_middle_eV": [1.21, 1.33], "k_mesh": [4, 4, 1], "largest_force_eV_per_angstrom": 0.061, "relaxation_settled": true, "thickest_mixed_layer_angstrom": 0.0, "contact_atoms": 138, "contact_atoms_over_3.6_angstrom_from_the_semiconductors": 100, "structure_from_the_learned_potential": {"lattice_angstrom": [[7.707, 7.707, 0.0], [-7.707, 7.707, 0.0], [-2.433, -4.742, 38.977]], "species": ["Si", "Si", "Si", "Rh", "Si", "Si", "Rh", "Rh", "Rh", "Rh", "Rh", "Rh", "Rh", "Si", "Rh", "Rh", "Si", "Si", "Si", "Si", "Si", "Si", "Rh", "Si", "Rh", "Rh", "Si", "Rh", "Rh", "P", "P", "P", "P", "Ga", "Ga", "Ga", "Ga", "Ga", "Ga", "Ga", "Ga", "P", "P", "P", "P", "P", "P", "P", "P", "Ga", "Ga", "Ga", "Ga", "Ga", "Ga", "Ga", "Ga", "P", "P", "P", "P", "P", "P", "P", "P", "Ga", "Ga", "Ga", "Ga", "Ga", "Ga", "Ga", "Ga", "P", "P", "P", "P", "P", "P", "P", "P", "Ga", "Ga", "Ga", "Ga", "Ga", "Ga", "Ga", "Ga", "P", "P", "P", "P", "P", "P", "P", "P", "Ga", "Ga", "Ga", "Ga", "Ga", "Ga", "Ga", "Ga", "P", "P", "P", "P", "P", "P", "P", "P", "Ga", "Ga", "Ga", "Ga", "Ga", "Ga", "Ga", "Ga", "P", "P", "P", "P", "P", "P", "P", "P", "Ga", "Ga", "Ga", "Ga", "Ga", "Ga", "Ga", "Ga", "P", "P", "P", "P", "P", "P", "P", "P", "Ga", "Ga", "Ga", "Ga", "Ga", "Ga", "Ga", "Ga", "P", "P", "P", "P", "P", "P", "P", "P", "Rh", "Rh", "Si", "Rh", "Si", "Rh", "Si", "Si", "Rh", "Si", "Si", "Si", "Si", "Si", "Rh", "Rh", "Rh", "Rh", "Rh", "Rh", "Rh", "Rh", "Rh", "Si", "Si", "Si", "Rh", "Si", "Si", "Si", "Si", "Si", "Si", "Si", "Rh", "Rh", "Rh", "Rh", "Rh", "Rh", "Rh", "Rh", "Rh", "Rh", "Si", "Si", "Si", "Si", "Si", "Si", "Si", "Si", "Si", "Si", "Rh", "Rh", "Rh", "Rh", "Rh", "Rh", "Rh", "Rh", "Rh", "Rh", "Si", "Si", "Si", "Si", "Si", "Si", "Si", "Si", "Si", "Si", "Rh", "Rh", "Rh", "Rh", "Rh", "Rh", "Rh", "Rh", "Rh", "Rh", "Si", "Si", "Si", "Si", "Si", "Si", "Si", "Si", "Si", "Si", "Rh", "Rh", "Rh", "Rh", "Rh", "Rh", "Rh", "Rh", "Rh", "Rh", "Si", "Si", "Si", "Si", "Si"], "cartesian_positions_angstrom": [[-2.254, 5.954, -13.591], [3.98, 9.049, -13.586], [-0.533, 10.495, -13.584], [-4.835, 5.762, -13.586], [-6.843, 7.375, -13.511], [2.404, 4.429, -13.504], [-0.272, 4.301, -13.552], [1.287, 8.859, -13.588], [-3.394, 10.525, -13.373], [5.717, 7.174, -13.326], [0.034, 1.551, -12.282], [1.509, 6.323, -12.281], [-3.121, 7.824, -12.237], [-5.234, 9.23, -12.212], [-1.225, 12.186, -12.162], [3.069, 10.974, -12.243], [1.127, 12.403, -12.133], [-2.147, 3.455, -12.053], [-0.596, 7.944, -12.049], [3.882, 6.647, -11.784], [-1.961, 9.99, -11.384], [2.405, 8.696, -11.435], [-1.377, 5.713, -11.334], [-3.873, 5.563, -11.219], [4.85, 8.962, -11.266], [-5.92, 6.952, -11.301], [6.69, 7.499, -11.207], [0.421, 10.009, -11.188], [-4.054, 10.387, -10.532], [1.116, 2.818, -10.583], [0.66, 5.012, -10.564], [-0.14, 13.42, -10.234], [4.017, 5.073, -10.104], [-2.387, 9.704, -8.818], [5.426, 9.549, -9.002], [-5.527, 5.839, -8.993], [1.414, 9.701, -8.996], [-2.024, 5.745, -9.003], [2.09, 5.677, -8.8], [-5.515, 9.763, -8.628], [5.721, 5.686, -8.64], [1.978, 11.595, -7.607], [-1.98, 7.688, -7.601], [1.904, 7.747, -7.632], [-1.945, 3.805, -7.614], [-5.775, 7.713, -7.524], [5.765, 7.719, -7.474], [-1.85, 11.474, -7.361], [1.947, 3.907, -7.28], [7.704, 7.713, -6.126], [-0.058, 3.848, -6.113], [-3.834, 3.846, -6.165], [-3.856, 7.703, -6.13], [-3.801, 11.568, -6.038], [3.81, 7.718, -6.146], [-0.013, 7.702, -6.19], [0.107, 11.564, -6.111], [0.0, 1.927, -4.769], [0.0, 5.781, -4.769], [-3.854, 5.781, -4.769], [-3.854, 9.634, -4.769], [3.854, 5.781, -4.769], [3.854, 9.634, -4.769], [0.0, 9.634, -4.769], [0.0, 13.488, -4.769], [1.927, 13.488, -3.406], [1.927, 1.927, -3.406], [-1.927, 1.927, -3.406], [-1.927, 5.781, -3.406], [-1.927, 9.634, -3.406], [5.781, 5.781, -3.406], [1.927, 5.781, -3.406], [1.927, 9.634, -3.406], [-5.781, 7.708, -2.044], [1.927, 3.854, -2.044], [-1.927, 3.854, -2.044], [-1.927, 7.708, -2.044], [-1.927, 11.561, -2.044], [5.781, 7.708, -2.044], [1.927, 7.708, -2.044], [1.927, 11.561, -2.044], [-3.854, 3.854, -0.681], [-3.854, 7.708, -0.681], [7.708, 7.708, -0.681], [0.0, 3.854, -0.681], [0.0, 7.708, -0.681], [0.0, 11.561, -0.681], [-3.854, 11.561, -0.681], [3.854, 7.708, -0.681], [-3.854, 5.781, 0.681], [-3.854, 9.634, 0.681], [0.0, 1.927, 0.681], [0.0, 5.781, 0.681], [0.0, 9.634, 0.681], [0.0, 13.488, 0.681], [3.854, 5.781, 0.681], [3.854, 9.634, 0.681], [-1.927, 1.927, 2.044], [-1.927, 5.781, 2.044], [-5.781, 5.781, 2.044], [-5.781, 9.634, 2.044], [1.927, 5.781, 2.044], [1.927, 9.634, 2.044], [-1.927, 9.634, 2.044], [-1.927, 13.488, 2.044], [-1.927, 3.854, 3.406], [-1.927, 7.708, 3.406], [-5.781, 7.708, 3.406], [1.927, 3.854, 3.406], [1.927, 7.708, 3.406], [1.927, 11.561, 3.406], [-1.927, 11.561, 3.406], [5.781, 7.708, 3.406], [7.708, 7.708, 4.769], [0.0, 3.854, 4.769], [3.854, 11.561, 4.769], [-3.854, 7.708, 4.769], [-3.854, 11.561, 4.769], [3.854, 7.708, 4.769], [0.0, 7.708, 4.769], [0.0, 11.561, 4.769], [0.019, 1.915, 6.116], [-0.002, 5.789, 6.155], [-3.848, 5.786, 6.139], [-3.89, 9.623, 6.101], [3.847, 5.782, 6.122], [3.828, 9.635, 6.112], [0.024, 9.647, 6.147], [0.013, 13.478, 6.17], [-1.962, 9.643, 7.41], [5.776, 9.629, 7.412], [-1.954, 13.468, 7.499], [1.943, 5.816, 7.505], [-5.781, 9.571, 7.508], [-1.935, 5.8, 7.524], [1.964, 13.458, 7.539], [1.955, 9.691, 7.553], [1.9, 3.825, 8.802], [5.796, 7.734, 8.784], [-1.987, 3.801, 8.8], [-2.014, 11.495, 8.826], [-1.932, 7.801, 8.844], [1.985, 7.752, 8.903], [-5.736, 7.654, 8.959], [2.002, 11.598, 9.001], [-0.037, 3.784, 10.085], [-0.083, 11.529, 10.146], [3.755, 3.802, 10.209], [0.023, 7.831, 10.201], [-0.045, 15.38, 10.212], [3.956, 7.898, 10.237], [-3.769, 7.656, 10.305], [-3.717, 3.838, 10.463], [-0.429, 5.772, 11.277], [3.972, 5.834, 11.354], [-0.072, 1.903, 11.492], [-0.443, 13.396, 11.496], [0.199, 9.768, 11.685], [-2.643, 5.63, 11.764], [4.053, 9.641, 11.926], [-4.138, 9.815, 12.033], [-3.576, 7.516, 12.742], [-2.253, 12.842, 12.98], [1.568, 1.599, 12.978], [2.012, 10.643, 13.063], [2.85, 6.414, 13.173], [-1.626, 1.914, 13.204], [-1.258, 7.957, 13.251], [0.562, 12.584, 13.291], [0.469, 6.228, 13.345], [-4.674, 5.373, 13.869], [-3.022, 10.497, 13.92], [1.271, 8.519, 13.989], [-0.408, 3.968, 13.987], [5.785, 7.261, 13.975], [3.741, 8.538, 14.024], [-0.584, 10.361, 14.026], [-6.314, 7.176, 14.075], [-2.159, 5.598, 14.191], [2.742, 4.246, 14.175], [0.71, 2.198, 15.118], [-0.681, 13.149, 15.251], [-2.354, 8.477, 15.261], [3.786, 11.243, 15.371], [-4.68, 8.167, 15.296], [4.512, 5.182, 15.34], [1.332, 11.113, 15.407], [2.197, 6.776, 15.52], [-1.989, 1.939, 15.503], [-0.386, 6.55, 15.554], [0.237, 15.137, 16.173], [-1.467, 10.482, 16.281], [-3.178, 5.664, 16.321], [3.099, 8.899, 16.313], [1.596, 4.275, 16.243], [-1.251, 4.091, 16.448], [4.933, 7.289, 16.391], [-4.344, 10.267, 16.407], [1.908, 13.28, 16.421], [0.268, 8.774, 16.42], [-0.837, 1.397, 17.517], [-2.397, 12.268, 17.5], [-3.936, 7.58, 17.516], [2.143, 10.621, 17.621], [0.577, 6.02, 17.639], [-3.096, 3.242, 17.698], [3.128, 6.335, 17.708], [1.583, 1.698, 17.634], [0.037, 12.518, 17.657], [-1.543, 7.867, 17.678], [-0.273, 3.994, 18.6], [5.951, 7.11, 18.555], [-3.3, 10.213, 18.547], [-4.85, 5.575, 18.598], [1.224, 8.627, 18.608], [4.19, 8.811, 18.732], [2.654, 4.2, 18.7], [-6.604, 7.269, 18.679], [-0.523, 10.363, 18.715], [-2.07, 5.713, 18.724], [0.732, 2.243, 19.812], [-0.832, 13.058, 19.822], [-2.402, 8.426, 19.836], [3.755, 11.493, 19.852], [2.254, 6.894, 19.837], [-1.694, 1.922, 19.952], [4.455, 5.041, 19.964], [-4.819, 8.129, 19.955], [1.31, 11.216, 19.962], [-0.211, 6.554, 19.967], [0.083, 15.05, 20.859], [-1.508, 10.417, 20.895], [-3.051, 5.804, 20.882], [3.152, 8.897, 20.878], [1.643, 4.234, 20.856], [-1.271, 4.074, 20.973], [4.921, 7.176, 21.011], [-4.316, 10.266, 20.997], [1.821, 13.362, 21.0], [0.267, 8.701, 21.001], [-0.87, 1.391, 22.11], [-2.402, 12.225, 22.142], [-3.992, 7.576, 22.127], [2.15, 10.681, 22.117], [0.689, 5.982, 22.089], [-3.113, 3.281, 22.236], [3.114, 6.294, 22.234], [1.59, 1.67, 22.268], [0.028, 12.484, 22.267], [-1.572, 7.913, 22.247], [-0.234, 3.979, 23.102], [5.942, 7.103, 23.18], [-3.316, 10.169, 23.179], [-4.888, 5.599, 23.198], [1.336, 8.632, 23.136], [4.089, 8.854, 23.233], [2.665, 4.138, 23.298], [-6.665, 7.27, 23.293], [-0.524, 10.338, 23.27], [-2.013, 5.749, 23.217], [0.698, 2.227, 24.376], [-0.773, 12.99, 24.458], [-2.408, 8.392, 24.42], [3.757, 11.505, 24.396], [2.288, 6.776, 24.394], [-1.746, 1.926, 24.489], [4.445, 5.119, 24.54], [-4.856, 7.997, 24.74], [1.302, 11.261, 24.546], [-0.157, 6.548, 24.491]]}, "structure_relaxed_in_r2scan": {"lattice_angstrom": [[7.707, 7.707, 0.0], [-7.707, 7.707, 0.0], [-2.391, -4.787, 38.878]], "species": ["Si", "Si", "Si", "Rh", "Si", "Si", "Rh", "Rh", "Rh", "Rh", "Rh", "Rh", "Rh", "Si", "Rh", "Rh", "Si", "Si", "Si", "Si", "Si", "Si", "Rh", "Si", "Rh", "Rh", "Si", "Rh", "Rh", "P", "P", "P", "P", "Ga", "Ga", "Ga", "Ga", "Ga", "Ga", "Ga", "Ga", "P", "P", "P", "P", "P", "P", "P", "P", "Ga", "Ga", "Ga", "Ga", "Ga", "Ga", "Ga", "Ga", "P", "P", "P", "P", "P", "P", "P", "P", "Ga", "Ga", "Ga", "Ga", "Ga", "Ga", "Ga", "Ga", "P", "P", "P", "P", "P", "P", "P", "P", "Ga", "Ga", "Ga", "Ga", "Ga", "Ga", "Ga", "Ga", "P", "P", "P", "P", "P", "P", "P", "P", "Ga", "Ga", "Ga", "Ga", "Ga", "Ga", "Ga", "Ga", "P", "P", "P", "P", "P", "P", "P", "P", "Ga", "Ga", "Ga", "Ga", "Ga", "Ga", "Ga", "Ga", "P", "P", "P", "P", "P", "P", "P", "P", "Ga", "Ga", "Ga", "Ga", "Ga", "Ga", "Ga", "Ga", "P", "P", "P", "P", "P", "P", "P", "P", "Ga", "Ga", "Ga", "Ga", "Ga", "Ga", "Ga", "Ga", "P", "P", "P", "P", "P", "P", "P", "P", "Rh", "Rh", "Si", "Rh", "Si", "Rh", "Si", "Si", "Rh", "Si", "Si", "Si", "Si", "Si", "Rh", "Rh", "Rh", "Rh", "Rh", "Rh", "Rh", "Rh", "Rh", "Si", "Si", "Si", "Rh", "Si", "Si", "Si", "Si", "Si", "Si", "Si", "Rh", "Rh", "Rh", "Rh", "Rh", "Rh", "Rh", "Rh", "Rh", "Rh", "Si", "Si", "Si", "Si", "Si", "Si", "Si", "Si", "Si", "Si", "Rh", "Rh", "Rh", "Rh", "Rh", "Rh", "Rh", "Rh", "Rh", "Rh", "Si", "Si", "Si", "Si", "Si", "Si", "Si", "Si", "Si", "Si", "Rh", "Rh", "Rh", "Rh", "Rh", "Rh", "Rh", "Rh", "Rh", "Rh", "Si", "Si", "Si", "Si", "Si", "Si", "Si", "Si", "Si", "Si", "Rh", "Rh", "Rh", "Rh", "Rh", "Rh", "Rh", "Rh", "Rh", "Rh", "Si", "Si", "Si", "Si", "Si"], "cartesian_positions_angstrom": [[-2.284, 5.993, -13.586], [3.949, 9.103, -13.578], [-0.611, 10.576, -13.561], [-4.816, 5.854, -13.596], [-6.862, 7.386, -13.463], [2.368, 4.434, -13.481], [-0.263, 4.358, -13.592], [1.262, 8.948, -13.58], [-3.328, 10.607, -13.387], [5.673, 7.22, -13.334], [-0.032, 1.583, -12.285], [1.469, 6.325, -12.27], [-3.153, 7.849, -12.21], [-5.26, 9.225, -12.193], [-1.31, 12.263, -12.028], [3.016, 11.036, -12.205], [1.066, 12.452, -12.143], [-2.18, 3.485, -12.062], [-0.621, 7.978, -12.038], [3.823, 6.712, -11.743], [-1.985, 10.006, -11.377], [2.35, 8.72, -11.424], [-1.36, 5.742, -11.355], [-3.851, 5.573, -11.217], [4.789, 8.988, -11.256], [-5.906, 6.922, -11.244], [6.615, 7.53, -11.223], [0.382, 10.053, -11.196], [-4.077, 10.431, -10.555], [1.075, 2.806, -10.544], [0.65, 5.007, -10.539], [-0.136, 13.5, -10.243], [4.043, 5.13, -10.104], [-2.514, 9.695, -8.778], [5.412, 9.531, -8.976], [-5.286, 5.83, -8.97], [1.382, 9.699, -8.987], [-2.153, 5.732, -9.026], [2.094, 5.665, -8.793], [-5.524, 9.758, -8.626], [5.773, 5.687, -8.641], [1.965, 11.594, -7.615], [-1.989, 7.685, -7.616], [1.904, 7.735, -7.629], [-1.949, 3.804, -7.613], [-5.767, 7.709, -7.531], [5.771, 7.708, -7.452], [-1.861, 11.472, -7.366], [1.954, 3.899, -7.268], [7.717, 7.708, -6.131], [-0.068, 3.852, -6.123], [-3.842, 3.836, -6.174], [-3.853, 7.705, -6.136], [-3.799, 11.567, -6.038], [3.804, 7.715, -6.146], [-0.021, 7.699, -6.202], [0.101, 11.564, -6.118], [0.0, 1.927, -4.769], [0.0, 5.781, -4.769], [-3.854, 5.781, -4.769], [-3.854, 9.634, -4.769], [3.854, 5.781, -4.769], [3.854, 9.634, -4.769], [0.0, 9.634, -4.769], [0.0, 13.488, -4.769], [1.927, 13.488, -3.406], [1.927, 1.927, -3.406], [-1.927, 1.927, -3.406], [-1.927, 5.781, -3.406], [-1.927, 9.634, -3.406], [5.781, 5.781, -3.406], [1.927, 5.781, -3.406], [1.927, 9.634, -3.406], [-5.781, 7.708, -2.044], [1.927, 3.854, -2.044], [-1.927, 3.854, -2.044], [-1.927, 7.708, -2.044], [-1.927, 11.561, -2.044], [5.781, 7.708, -2.044], [1.927, 7.708, -2.044], [1.927, 11.561, -2.044], [-3.854, 3.854, -0.681], [-3.854, 7.708, -0.681], [7.708, 7.708, -0.681], [0.0, 3.854, -0.681], [0.0, 7.708, -0.681], [0.0, 11.561, -0.681], [-3.854, 11.561, -0.681], [3.854, 7.708, -0.681], [-3.854, 5.781, 0.681], [-3.854, 9.634, 0.681], [0.0, 1.927, 0.681], [0.0, 5.781, 0.681], [0.0, 9.634, 0.681], [0.0, 13.488, 0.681], [3.854, 5.781, 0.681], [3.854, 9.634, 0.681], [-1.927, 1.927, 2.044], [-1.927, 5.781, 2.044], [-5.781, 5.781, 2.044], [-5.781, 9.634, 2.044], [1.927, 5.781, 2.044], [1.927, 9.634, 2.044], [-1.927, 9.634, 2.044], [-1.927, 13.488, 2.044], [-1.927, 3.854, 3.406], [-1.927, 7.708, 3.406], [-5.781, 7.708, 3.406], [1.927, 3.854, 3.406], [1.927, 7.708, 3.406], [1.927, 11.561, 3.406], [-1.927, 11.561, 3.406], [5.781, 7.708, 3.406], [7.708, 7.708, 4.769], [0.0, 3.854, 4.769], [3.854, 11.561, 4.769], [-3.854, 7.708, 4.769], [-3.854, 11.561, 4.769], [3.854, 7.708, 4.769], [0.0, 7.708, 4.769], [0.0, 11.561, 4.769], [0.02, 1.92, 6.124], [0.003, 5.786, 6.158], [-3.849, 5.787, 6.141], [-3.897, 9.628, 6.11], [3.845, 5.786, 6.128], [3.83, 9.633, 6.117], [0.016, 9.649, 6.15], [0.009, 13.481, 6.169], [-1.971, 9.655, 7.421], [5.778, 9.629, 7.422], [-1.956, 13.48, 7.503], [1.942, 5.818, 7.523], [-5.786, 9.582, 7.533], [-1.932, 5.798, 7.524], [1.958, 13.463, 7.543], [1.947, 9.676, 7.552], [1.901, 3.839, 8.834], [5.801, 7.74, 8.8], [-1.998, 3.801, 8.811], [-2.03, 11.515, 8.835], [-1.93, 7.802, 8.832], [1.972, 7.754, 8.922], [-5.731, 7.655, 8.974], [1.991, 11.587, 8.988], [-0.054, 3.807, 10.105], [-0.087, 11.517, 10.138], [3.762, 3.816, 10.259], [-0.003, 7.846, 10.215], [-0.039, 15.361, 10.233], [3.955, 7.927, 10.248], [-3.748, 7.603, 10.318], [-3.752, 3.852, 10.457], [-0.486, 5.799, 11.288], [3.978, 5.865, 11.374], [-0.037, 1.911, 11.486], [-0.418, 13.368, 11.51], [0.149, 9.78, 11.713], [-2.705, 5.661, 11.738], [4.067, 9.637, 11.938], [-4.099, 9.868, 12.107], [-3.566, 7.595, 12.767], [-2.237, 12.81, 12.96], [1.582, 1.628, 13.01], [1.996, 10.575, 13.057], [2.813, 6.425, 13.175], [-1.602, 1.861, 13.199], [-1.247, 7.968, 13.281], [0.643, 12.603, 13.301], [0.442, 6.188, 13.361], [-4.669, 5.404, 13.921], [-3.002, 10.506, 14.007], [1.282, 8.466, 13.983], [-0.47, 3.918, 14.005], [5.816, 7.206, 13.982], [3.776, 8.51, 14.024], [-0.596, 10.395, 14.003], [-6.298, 7.232, 14.113], [-2.184, 5.584, 14.167], [2.762, 4.252, 14.163], [0.697, 2.179, 15.152], [-0.671, 13.141, 15.259], [-2.272, 8.38, 15.355], [3.785, 11.205, 15.436], [-4.62, 8.139, 15.32], [4.521, 5.178, 15.353], [1.347, 11.07, 15.408], [2.188, 6.694, 15.522], [-1.956, 1.969, 15.516], [-0.414, 6.552, 15.572], [0.216, 15.156, 16.187], [-1.482, 10.478, 16.29], [-3.183, 5.676, 16.323], [3.075, 8.898, 16.302], [1.582, 4.288, 16.25], [-1.146, 4.126, 16.422], [4.95, 7.296, 16.368], [-4.264, 10.269, 16.35], [1.934, 13.272, 16.391], [0.384, 8.822, 16.322], [-0.849, 1.455, 17.556], [-2.406, 12.328, 17.538], [-3.979, 7.64, 17.566], [2.113, 10.68, 17.669], [0.526, 6.157, 17.711], [-3.071, 3.271, 17.706], [3.144, 6.32, 17.709], [1.619, 1.686, 17.627], [0.061, 12.501, 17.659], [-1.502, 7.862, 17.694], [-0.186, 3.994, 18.587], [5.993, 7.095, 18.539], [-3.263, 10.181, 18.53], [-4.82, 5.547, 18.584], [1.243, 8.589, 18.579], [4.144, 8.798, 18.652], [2.572, 4.156, 18.602], [-6.672, 7.22, 18.599], [-0.614, 10.278, 18.629], [-2.194, 5.636, 18.626], [0.798, 2.158, 19.857], [-0.766, 12.95, 19.852], [-2.372, 8.29, 19.881], [3.758, 11.386, 19.916], [2.31, 6.831, 19.857], [-1.719, 1.941, 19.916], [4.441, 5.037, 19.928], [-4.853, 8.12, 19.945], [1.256, 11.217, 19.954], [-0.28, 6.541, 19.974], [0.063, 15.074, 20.815], [-1.567, 10.417, 20.841], [-3.098, 5.831, 20.835], [3.131, 8.935, 20.812], [1.659, 4.257, 20.818], [-1.192, 4.14, 20.86], [5.028, 7.218, 20.892], [-4.197, 10.32, 20.867], [1.929, 13.432, 20.905], [0.336, 8.73, 20.902], [-0.918, 1.48, 22.09], [-2.407, 12.327, 22.145], [-4.042, 7.691, 22.182], [2.062, 10.764, 22.154], [0.676, 6.029, 22.095], [-3.067, 3.262, 22.189], [3.171, 6.312, 22.183], [1.633, 1.676, 22.22], [0.076, 12.456, 22.222], [-1.54, 7.92, 22.22], [-0.24, 3.982, 23.03], [6.008, 7.089, 23.088], [-3.29, 10.128, 23.116], [-4.868, 5.594, 23.145], [1.36, 8.61, 23.044], [4.012, 8.796, 23.105], [2.656, 4.094, 23.194], [-6.747, 7.23, 23.18], [-0.672, 10.238, 23.142], [-2.087, 5.718, 23.103], [0.696, 2.231, 24.311], [-0.69, 12.898, 24.447], [-2.359, 8.281, 24.448], [3.796, 11.453, 24.358], [2.299, 6.732, 24.364], [-1.786, 1.928, 24.41], [4.459, 5.123, 24.441], [-4.864, 7.995, 24.658], [1.266, 11.204, 24.481], [-0.19, 6.541, 24.438]]}}, {"contact_face": "(100)", "contact_strains_percent": [4.1, 4.1], "area_angstrom2": 118.8, "formula": "Ga72P72Rh71Si64", "electron_barrier_eV": 1.35, "hole_barrier_eV": 0.88, "interface_energy_J_per_m2": 1.67, "rough_electron_barriers_at_the_semiconductors_upper_and_lower_faces_from_the_field_in_its_middle_eV": [1.49, 1.21], "k_mesh": [4, 4, 1], "largest_force_eV_per_angstrom": 0.178, "relaxation_settled": true, "thickest_mixed_layer_angstrom": 1.0, "contact_atoms": 135, "contact_atoms_over_3.6_angstrom_from_the_semiconductors": 90, "structure_from_the_learned_potential": {"lattice_angstrom": [[7.707, 7.707, 0.0], [-7.707, 7.707, 0.0], [-1.597, -2.774, 40.218]], "species": ["Rh", "Rh", "Rh", "Rh", "Rh", "Si", "Si", "Si", "Si", "Si", "Si", "Si", "Si", "Rh", "Rh", "Rh", "Rh", "Si", "Si", "Rh", "Rh", "Rh", "Rh", "Rh", "Ga", "Si", "Rh", "Ga", "Si", "Ga", "Ga", "Ga", "Rh", "Ga", "Ga", "Ga", "P", "P", "P", "P", "P", "P", "P", "P", "Ga", "Ga", "Ga", "Ga", "Ga", "Ga", "Ga", "Ga", "P", "P", "P", "P", "P", "P", "P", "P", "Ga", "Ga", "Ga", "Ga", "Ga", "Ga", "Ga", "Ga", "P", "P", "P", "P", "P", "P", "P", "P", "Ga", "Ga", "Ga", "Ga", "Ga", "Ga", "Ga", "Ga", "P", "P", "P", "P", "P", "P", "P", "P", "Ga", "Ga", "Ga", "Ga", "Ga", "Ga", "Ga", "Ga", "P", "P", "P", "P", "P", "P", "P", "P", "Ga", "Ga", "Ga", "Ga", "Ga", "Ga", "Ga", "Ga", "P", "P", "P", "P", "P", "P", "P", "P", "Ga", "Ga", "Ga", "Ga", "Ga", "Ga", "Ga", "Ga", "P", "P", "P", "P", "P", "P", "P", "P", "Ga", "Ga", "Ga", "Ga", "Ga", "Ga", "Ga", "Ga", "P", "P", "P", "P", "P", "P", "P", "P", "Ga", "Ga", "Ga", "Ga", "Ga", "Ga", "Ga", "Ga", "P", "P", "P", "P", "P", "P", "P", "P", "Rh", "Rh", "Rh", "Rh", "Si", "Rh", "Si", "Si", "Rh", "Rh", "Rh", "Rh", "Rh", "Si", "Si", "Si", "Si", "Si", "Si", "Si", "Si", "Rh", "Rh", "Rh", "Rh", "Rh", "Si", "Rh", "Rh", "Rh", "Rh", "Rh", "Si", "Si", "Si", "Si", "Si", "Si", "Si", "Si", "Si", "Si", "Rh", "Rh", "Rh", "Rh", "Rh", "Rh", "Rh", "Rh", "Rh", "Rh", "Si", "Si", "Si", "Si", "Si", "Si", "Si", "Si", "Si", "Si", "Rh", "Rh", "Rh", "Rh", "Rh", "Rh", "Rh", "Rh", "Rh", "Rh", "Si", "Si", "Si", "Si", "Si", "Si", "Si", "Si", "Si", "Si", "Rh", "Rh", "Rh", "Rh", "Rh", "Rh", "Rh", "Rh", "Rh", "Rh", "Si", "Si", "Si", "Si", "Si", "Si", "Si", "Si", "Si", "Si", "Rh", "Rh", "Rh", "Rh", "Rh"], "cartesian_positions_angstrom": [[1.573, 7.53, -15.118], [-3.07, 9.02, -15.043], [0.142, 2.874, -15.0], [-1.413, 13.714, -14.931], [3.053, 12.181, -14.953], [-2.849, 6.554, -14.878], [1.915, 5.141, -14.896], [3.487, 9.751, -14.778], [-1.113, 11.308, -14.754], [0.333, 0.442, -14.564], [-0.471, 8.272, -14.173], [-5.09, 9.899, -13.994], [1.017, 13.223, -13.962], [-0.304, 5.596, -13.962], [1.157, 10.163, -13.959], [5.858, 8.841, -13.85], [-3.331, 11.684, -13.866], [4.404, 6.805, -13.788], [-1.821, 3.674, -13.82], [-4.966, 7.155, -13.781], [-2.199, 7.46, -12.813], [2.421, 5.915, -12.75], [3.938, 10.749, -12.593], [-0.49, 12.16, -12.56], [2.106, 8.365, -12.611], [-2.762, 9.77, -12.598], [0.899, 1.529, -12.473], [0.923, 3.938, -12.565], [-3.631, 5.447, -12.431], [-0.413, 9.766, -11.944], [1.761, 11.558, -11.933], [6.758, 7.637, -11.729], [4.228, 7.871, -11.606], [-0.076, 6.596, -11.645], [3.961, 4.262, -11.474], [-4.755, 8.069, -11.456], [-0.258, 13.44, -10.482], [4.029, 9.775, -10.403], [-3.957, 6.11, -10.265], [0.158, 2.632, -10.271], [-3.748, 9.898, -10.225], [3.741, 6.151, -10.195], [0.132, 8.73, -10.025], [-0.019, 4.979, -9.929], [1.717, 13.494, -9.049], [-1.852, 2.056, -8.938], [2.092, 9.593, -8.957], [5.735, 5.776, -8.894], [-1.834, 9.504, -8.853], [1.968, 2.109, -8.81], [-2.038, 5.69, -8.808], [1.922, 5.764, -8.732], [1.878, 11.571, -7.611], [-5.829, 7.735, -7.62], [5.817, 7.756, -7.578], [-1.892, 11.521, -7.548], [-1.954, 7.633, -7.46], [1.971, 7.739, -7.456], [-1.992, 3.829, -7.405], [2.011, 3.895, -7.34], [7.707, 7.724, -6.164], [-0.009, 3.862, -6.1], [-3.945, 3.849, -6.131], [-3.914, 7.695, -6.157], [-3.752, 11.552, -6.085], [3.912, 7.71, -6.14], [0.013, 7.715, -6.126], [0.012, 11.56, -6.157], [0.0, 1.927, -4.769], [0.0, 5.781, -4.769], [-3.854, 5.781, -4.769], [-3.854, 9.634, -4.769], [3.854, 5.781, -4.769], [3.854, 9.634, -4.769], [0.0, 9.634, -4.769], [0.0, 13.488, -4.769], [1.927, 13.488, -3.406], [1.927, 1.927, -3.406], [-1.927, 1.927, -3.406], [-1.927, 5.781, -3.406], [-1.927, 9.634, -3.406], [5.781, 5.781, -3.406], [1.927, 5.781, -3.406], [1.927, 9.634, -3.406], [-5.781, 7.708, -2.044], [1.927, 3.854, -2.044], [-1.927, 3.854, -2.044], [-1.927, 7.708, -2.044], [-1.927, 11.561, -2.044], [5.781, 7.708, -2.044], [1.927, 7.708, -2.044], [1.927, 11.561, -2.044], [-3.854, 3.854, -0.681], [-3.854, 7.708, -0.681], [7.708, 7.708, -0.681], [0.0, 3.854, -0.681], [0.0, 7.708, -0.681], [0.0, 11.561, -0.681], [-3.854, 11.561, -0.681], [3.854, 7.708, -0.681], [-3.854, 5.781, 0.681], [-3.854, 9.634, 0.681], [0.0, 1.927, 0.681], [0.0, 5.781, 0.681], [0.0, 9.634, 0.681], [0.0, 13.488, 0.681], [3.854, 5.781, 0.681], [3.854, 9.634, 0.681], [-1.927, 1.927, 2.044], [-1.927, 5.781, 2.044], [-5.781, 5.781, 2.044], [-5.781, 9.634, 2.044], [1.927, 5.781, 2.044], [1.927, 9.634, 2.044], [-1.927, 9.634, 2.044], [-1.927, 13.488, 2.044], [-1.927, 3.854, 3.406], [-1.927, 7.708, 3.406], [-5.781, 7.708, 3.406], [1.927, 3.854, 3.406], [1.927, 7.708, 3.406], [1.927, 11.561, 3.406], [-1.927, 11.561, 3.406], [5.781, 7.708, 3.406], [7.708, 7.708, 4.769], [0.0, 3.854, 4.769], [3.854, 11.561, 4.769], [-3.854, 7.708, 4.769], [-3.854, 11.561, 4.769], [3.854, 7.708, 4.769], [0.0, 7.708, 4.769], [0.0, 11.561, 4.769], [0.031, 1.929, 6.158], [0.045, 5.782, 6.109], [-3.887, 5.768, 6.128], [-3.853, 9.628, 6.146], [3.862, 5.79, 6.142], [3.857, 9.644, 6.131], [-0.06, 9.622, 6.126], [0.002, 13.491, 6.104], [-1.906, 5.772, 7.397], [1.885, 9.664, 7.427], [-1.892, 13.481, 7.484], [-1.912, 1.933, 7.501], [1.878, 13.472, 7.515], [1.946, 5.794, 7.531], [-5.738, 9.652, 7.561], [-1.965, 9.597, 7.566], [-1.788, 3.916, 8.797], [1.82, 7.786, 8.838], [5.717, 7.694, 8.851], [-1.871, 11.577, 8.86], [1.86, 11.518, 8.856], [-2.093, 7.57, 8.865], [-5.868, 7.68, 8.9], [2.127, 3.898, 8.938], [-3.793, 3.846, 9.985], [-0.165, 7.71, 10.149], [3.75, 7.709, 10.201], [0.164, 3.852, 10.205], [7.616, 7.803, 10.274], [-4.043, 7.485, 10.372], [-0.045, 11.485, 10.409], [-3.638, 11.763, 10.445], [4.286, 9.688, 11.264], [-3.402, 9.589, 11.421], [-1.173, 9.518, 11.563], [0.619, 5.85, 11.565], [-0.689, 13.526, 11.62], [-4.285, 5.42, 11.646], [0.32, 2.054, 11.72], [2.683, 6.559, 12.048], [4.675, 5.611, 12.341], [1.383, 12.228, 12.663], [-1.702, 2.634, 12.718], [-5.151, 8.784, 12.741], [-6.556, 6.937, 12.804], [-0.187, 7.778, 12.81], [3.172, 10.262, 13.055], [0.834, 9.893, 13.368], [-2.485, 9.353, 13.837], [-3.752, 4.747, 13.844], [2.373, 7.947, 13.864], [-0.852, 13.981, 13.932], [0.71, 3.222, 13.939], [-2.59, 11.749, 13.923], [-3.9, 7.17, 13.937], [0.523, 5.715, 13.942], [6.654, 8.669, 14.068], [4.486, 6.994, 14.585], [-1.64, 3.955, 14.692], [-4.92, 10.06, 14.722], [1.326, 12.994, 14.903], [2.775, 5.238, 14.806], [-0.427, 11.239, 14.97], [-1.849, 6.619, 14.992], [-6.618, 8.134, 15.034], [4.366, 9.786, 15.014], [-0.44, 8.584, 15.016], [-3.169, 10.966, 16.093], [6.147, 7.822, 16.21], [1.578, 9.45, 16.127], [0.14, 4.863, 16.174], [-4.577, 6.33, 16.123], [-1.321, 13.086, 16.228], [0.338, 2.375, 16.187], [3.357, 11.563, 16.165], [1.875, 7.027, 16.142], [-2.898, 8.479, 16.16], [-0.441, 10.281, 17.167], [-6.643, 7.169, 17.167], [4.158, 8.777, 17.13], [2.544, 4.237, 17.011], [-1.954, 5.634, 17.14], [4.28, 5.889, 17.254], [-1.761, 2.837, 17.243], [1.224, 12.089, 17.248], [-0.304, 7.5, 17.262], [-4.977, 8.976, 17.245], [-2.287, 9.367, 18.343], [-0.728, 13.928, 18.411], [2.391, 7.808, 18.37], [0.881, 3.211, 18.393], [-3.766, 4.703, 18.364], [-2.567, 11.791, 18.487], [-1.021, 0.986, 18.508], [2.112, 10.24, 18.469], [0.581, 5.665, 18.506], [-4.088, 7.149, 18.476], [-4.849, 9.993, 19.39], [4.387, 6.901, 19.397], [-0.264, 8.493, 19.415], [-1.756, 3.807, 19.396], [1.288, 13.055, 19.424], [-0.403, 11.277, 19.524], [-6.578, 8.227, 19.533], [4.246, 9.755, 19.529], [2.687, 5.177, 19.576], [-1.951, 6.714, 19.529], [-3.096, 10.957, 20.657], [6.136, 7.842, 20.652], [1.538, 9.387, 20.642], [-0.025, 4.793, 20.652], [-4.648, 6.299, 20.643], [-1.272, 13.107, 20.786], [0.318, 2.359, 20.768], [3.37, 11.569, 20.756], [1.826, 6.975, 20.794], [-2.784, 8.527, 20.787], [-0.466, 10.296, 21.698], [-6.628, 7.239, 21.687], [4.149, 8.73, 21.715], [2.646, 4.157, 21.729], [-2.033, 5.687, 21.682], [4.33, 5.922, 21.872], [-1.837, 2.775, 21.809], [1.233, 12.026, 21.807], [-0.32, 7.461, 21.817], [-4.913, 9.0, 21.816], [-2.229, 9.399, 22.938], [-0.665, 13.989, 22.891], [2.347, 7.802, 22.974], [0.871, 3.188, 22.919], [-3.799, 4.683, 22.914], [-2.557, 11.814, 23.12], [-0.993, 0.972, 23.073], [2.054, 10.22, 23.106], [0.602, 5.643, 23.038], [-4.148, 7.132, 23.035], [-4.826, 10.021, 24.008], [4.358, 6.938, 24.062], [-0.275, 8.453, 23.994], [-1.816, 3.761, 23.948], [1.264, 13.088, 23.961], [-0.406, 11.38, 24.094], [-6.536, 8.219, 24.076], [4.195, 9.676, 24.119], [2.7, 5.095, 24.147], [-2.03, 6.698, 24.018]]}, "structure_relaxed_in_r2scan": {"lattice_angstrom": [[7.707, 7.707, 0.0], [-7.707, 7.707, 0.0], [-1.482, -2.723, 40.031]], "species": ["Rh", "Rh", "Rh", "Rh", "Rh", "Si", "Si", "Si", "Si", "Si", "Si", "Si", "Si", "Rh", "Rh", "Rh", "Rh", "Si", "Si", "Rh", "Rh", "Rh", "Rh", "Rh", "Ga", "Si", "Rh", "Ga", "Si", "Ga", "Ga", "Ga", "Rh", "Ga", "Ga", "Ga", "P", "P", "P", "P", "P", "P", "P", "P", "Ga", "Ga", "Ga", "Ga", "Ga", "Ga", "Ga", "Ga", "P", "P", "P", "P", "P", "P", "P", "P", "Ga", "Ga", "Ga", "Ga", "Ga", "Ga", "Ga", "Ga", "P", "P", "P", "P", "P", "P", "P", "P", "Ga", "Ga", "Ga", "Ga", "Ga", "Ga", "Ga", "Ga", "P", "P", "P", "P", "P", "P", "P", "P", "Ga", "Ga", "Ga", "Ga", "Ga", "Ga", "Ga", "Ga", "P", "P", "P", "P", "P", "P", "P", "P", "Ga", "Ga", "Ga", "Ga", "Ga", "Ga", "Ga", "Ga", "P", "P", "P", "P", "P", "P", "P", "P", "Ga", "Ga", "Ga", "Ga", "Ga", "Ga", "Ga", "Ga", "P", "P", "P", "P", "P", "P", "P", "P", "Ga", "Ga", "Ga", "Ga", "Ga", "Ga", "Ga", "Ga", "P", "P", "P", "P", "P", "P", "P", "P", "Ga", "Ga", "Ga", "Ga", "Ga", "Ga", "Ga", "Ga", "P", "P", "P", "P", "P", "P", "P", "P", "Rh", "Rh", "Rh", "Rh", "Si", "Rh", "Si", "Si", "Rh", "Rh", "Rh", "Rh", "Rh", "Si", "Si", "Si", "Si", "Si", "Si", "Si", "Si", "Rh", "Rh", "Rh", "Rh", "Rh", "Si", "Rh", "Rh", "Rh", "Rh", "Rh", "Si", "Si", "Si", "Si", "Si", "Si", "Si", "Si", "Si", "Si", "Rh", "Rh", "Rh", "Rh", "Rh", "Rh", "Rh", "Rh", "Rh", "Rh", "Si", "Si", "Si", "Si", "Si", "Si", "Si", "Si", "Si", "Si", "Rh", "Rh", "Rh", "Rh", "Rh", "Rh", "Rh", "Rh", "Rh", "Rh", "Si", "Si", "Si", "Si", "Si", "Si", "Si", "Si", "Si", "Si", "Rh", "Rh", "Rh", "Rh", "Rh", "Rh", "Rh", "Rh", "Rh", "Rh", "Si", "Si", "Si", "Si", "Si", "Si", "Si", "Si", "Si", "Si", "Rh", "Rh", "Rh", "Rh", "Rh"], "cartesian_positions_angstrom": [[1.504, 7.553, -15.046], [-3.131, 9.011, -14.959], [0.122, 2.905, -14.934], [-1.455, 13.746, -14.88], [2.942, 12.181, -14.864], [-2.863, 6.538, -14.777], [1.892, 5.142, -14.859], [3.392, 9.758, -14.736], [-1.19, 11.334, -14.746], [0.281, 0.448, -14.597], [-0.602, 8.269, -14.156], [-5.185, 9.893, -14.023], [0.906, 13.256, -13.924], [-0.401, 5.662, -13.924], [0.979, 10.185, -13.962], [5.836, 8.886, -13.845], [-3.435, 11.75, -13.891], [4.341, 6.844, -13.803], [-1.866, 3.695, -13.786], [-5.055, 7.148, -13.756], [-2.256, 7.488, -12.673], [2.38, 5.963, -12.69], [3.912, 10.744, -12.546], [-0.509, 12.185, -12.474], [2.072, 8.446, -12.607], [-2.817, 9.852, -12.601], [0.816, 1.55, -12.471], [0.912, 3.961, -12.59], [-3.722, 5.433, -12.454], [-0.511, 9.791, -11.916], [1.72, 11.513, -11.965], [6.737, 7.667, -11.706], [4.189, 7.905, -11.591], [-0.047, 6.599, -11.613], [4.012, 4.306, -11.48], [-4.886, 8.104, -11.462], [-0.24, 13.482, -10.466], [4.021, 9.798, -10.374], [-3.896, 6.205, -10.294], [0.137, 2.676, -10.285], [-3.766, 9.919, -10.247], [3.746, 6.18, -10.193], [0.117, 8.694, -10.042], [-0.029, 5.001, -9.88], [1.744, 13.529, -9.064], [-1.857, 2.047, -8.928], [2.086, 9.571, -8.948], [5.747, 5.778, -8.891], [-1.856, 9.492, -8.866], [1.939, 2.118, -8.824], [-2.038, 5.703, -8.783], [1.935, 5.764, -8.727], [1.883, 11.58, -7.633], [-5.823, 7.75, -7.622], [5.815, 7.757, -7.568], [-1.896, 11.514, -7.559], [-1.956, 7.64, -7.44], [1.961, 7.728, -7.441], [-1.997, 3.822, -7.398], [2.013, 3.891, -7.337], [7.707, 7.719, -6.161], [-0.009, 3.86, -6.101], [-3.953, 3.846, -6.133], [-3.916, 7.701, -6.15], [-3.751, 11.549, -6.088], [3.904, 7.71, -6.133], [0.007, 7.714, -6.115], [0.015, 11.563, -6.167], [0.0, 1.927, -4.769], [0.0, 5.781, -4.769], [-3.854, 5.781, -4.769], [-3.854, 9.634, -4.769], [3.854, 5.781, -4.769], [3.854, 9.634, -4.769], [0.0, 9.634, -4.769], [0.0, 13.488, -4.769], [1.927, 13.488, -3.406], [1.927, 1.927, -3.406], [-1.927, 1.927, -3.406], [-1.927, 5.781, -3.406], [-1.927, 9.634, -3.406], [5.781, 5.781, -3.406], [1.927, 5.781, -3.406], [1.927, 9.634, -3.406], [-5.781, 7.708, -2.044], [1.927, 3.854, -2.044], [-1.927, 3.854, -2.044], [-1.927, 7.708, -2.044], [-1.927, 11.561, -2.044], [5.781, 7.708, -2.044], [1.927, 7.708, -2.044], [1.927, 11.561, -2.044], [-3.854, 3.854, -0.681], [-3.854, 7.708, -0.681], [7.708, 7.708, -0.681], [0.0, 3.854, -0.681], [0.0, 7.708, -0.681], [0.0, 11.561, -0.681], [-3.854, 11.561, -0.681], [3.854, 7.708, -0.681], [-3.854, 5.781, 0.681], [-3.854, 9.634, 0.681], [0.0, 1.927, 0.681], [0.0, 5.781, 0.681], [0.0, 9.634, 0.681], [0.0, 13.488, 0.681], [3.854, 5.781, 0.681], [3.854, 9.634, 0.681], [-1.927, 1.927, 2.044], [-1.927, 5.781, 2.044], [-5.781, 5.781, 2.044], [-5.781, 9.634, 2.044], [1.927, 5.781, 2.044], [1.927, 9.634, 2.044], [-1.927, 9.634, 2.044], [-1.927, 13.488, 2.044], [-1.927, 3.854, 3.406], [-1.927, 7.708, 3.406], [-5.781, 7.708, 3.406], [1.927, 3.854, 3.406], [1.927, 7.708, 3.406], [1.927, 11.561, 3.406], [-1.927, 11.561, 3.406], [5.781, 7.708, 3.406], [7.708, 7.708, 4.769], [0.0, 3.854, 4.769], [3.854, 11.561, 4.769], [-3.854, 7.708, 4.769], [-3.854, 11.561, 4.769], [3.854, 7.708, 4.769], [0.0, 7.708, 4.769], [0.0, 11.561, 4.769], [0.041, 1.93, 6.141], [0.031, 5.793, 6.118], [-3.891, 5.771, 6.126], [-3.848, 9.634, 6.139], [3.857, 5.794, 6.134], [3.831, 9.641, 6.128], [-0.041, 9.612, 6.154], [0.017, 13.489, 6.095], [-1.927, 5.814, 7.408], [1.894, 9.605, 7.499], [-1.883, 13.496, 7.449], [-1.92, 1.942, 7.44], [1.884, 13.458, 7.518], [1.937, 5.807, 7.529], [-5.734, 9.652, 7.548], [-1.97, 9.631, 7.57], [-1.837, 3.909, 8.736], [1.934, 7.722, 8.952], [5.763, 7.723, 8.78], [-1.884, 11.626, 8.849], [1.822, 11.502, 8.87], [-2.095, 7.62, 8.892], [-5.813, 7.68, 8.882], [2.094, 3.906, 8.914], [-3.809, 3.757, 9.958], [-0.129, 7.763, 10.151], [3.947, 7.451, 10.296], [0.086, 3.842, 10.11], [7.651, 7.859, 10.191], [-4.029, 7.496, 10.432], [-0.082, 11.542, 10.436], [-3.679, 11.892, 10.407], [4.29, 9.589, 11.221], [-3.361, 9.752, 11.463], [-1.165, 9.569, 11.515], [0.31, 5.794, 11.522], [-0.646, 13.657, 11.575], [-4.212, 5.361, 11.601], [0.27, 2.083, 11.627], [2.249, 6.232, 12.416], [4.389, 5.842, 12.254], [1.487, 12.247, 12.611], [-1.721, 2.643, 12.669], [-5.063, 8.722, 12.648], [-6.535, 6.903, 12.752], [-0.123, 7.935, 12.799], [3.222, 10.298, 12.988], [0.942, 9.951, 13.397], [-2.495, 9.506, 13.784], [-3.728, 4.782, 13.82], [2.478, 8.024, 13.815], [-0.992, 14.007, 13.899], [0.666, 3.107, 13.956], [-2.574, 11.944, 13.858], [-3.807, 7.202, 13.872], [0.218, 5.512, 13.85], [6.699, 8.708, 14.009], [4.488, 7.105, 14.688], [-1.645, 3.908, 14.728], [-4.886, 10.021, 14.684], [1.325, 13.108, 14.822], [2.643, 5.292, 14.598], [-0.435, 11.286, 14.906], [-1.778, 6.526, 14.901], [-6.554, 8.089, 14.925], [4.398, 9.804, 14.972], [-0.466, 8.691, 14.962], [-3.18, 11.111, 16.042], [6.287, 7.938, 16.21], [1.684, 9.544, 16.109], [0.263, 4.866, 16.179], [-4.44, 6.391, 16.083], [-1.363, 13.131, 16.163], [0.354, 2.317, 16.197], [3.344, 11.586, 16.12], [1.901, 7.069, 16.086], [-2.86, 8.537, 16.073], [-0.416, 10.304, 17.082], [-6.652, 7.141, 17.091], [4.143, 8.781, 17.075], [2.523, 4.268, 16.983], [-1.962, 5.635, 17.076], [4.173, 6.095, 17.014], [-1.779, 2.973, 17.134], [1.205, 12.255, 17.111], [-0.311, 7.617, 17.109], [-4.997, 9.042, 17.102], [-2.357, 9.416, 18.285], [-0.881, 13.898, 18.381], [2.309, 7.83, 18.374], [0.818, 3.171, 18.403], [-3.848, 4.7, 18.347], [-2.569, 11.904, 18.379], [-0.986, 1.087, 18.463], [2.126, 10.334, 18.4], [0.586, 5.746, 18.441], [-4.06, 7.215, 18.401], [-4.791, 10.039, 19.275], [4.429, 6.96, 19.283], [-0.208, 8.579, 19.3], [-1.719, 3.886, 19.325], [1.318, 13.157, 19.323], [-0.307, 11.239, 19.351], [-6.516, 8.132, 19.369], [4.322, 9.73, 19.372], [2.77, 5.138, 19.374], [-1.874, 6.682, 19.352], [-2.987, 11.069, 20.593], [6.227, 7.909, 20.603], [1.671, 9.484, 20.622], [0.078, 4.882, 20.614], [-4.53, 6.371, 20.6], [-1.277, 13.094, 20.686], [0.363, 2.349, 20.686], [3.383, 11.57, 20.663], [1.854, 6.989, 20.687], [-2.746, 8.557, 20.648], [-0.457, 10.323, 21.56], [-6.63, 7.226, 21.56], [4.139, 8.769, 21.585], [2.644, 4.205, 21.576], [-2.05, 5.731, 21.544], [4.275, 6.039, 21.698], [-1.846, 2.872, 21.66], [1.211, 12.149, 21.632], [-0.348, 7.592, 21.627], [-4.926, 9.102, 21.604], [-2.28, 9.43, 22.834], [-0.716, 13.978, 22.821], [2.305, 7.822, 22.903], [0.887, 3.227, 22.832], [-3.828, 4.675, 22.845], [-2.517, 11.903, 22.966], [-0.961, 1.029, 22.917], [2.088, 10.305, 22.992], [0.633, 5.737, 22.909], [-4.139, 7.218, 22.915], [-4.756, 10.077, 23.823], [4.404, 7.026, 23.896], [-0.261, 8.519, 23.824], [-1.774, 3.827, 23.801], [1.309, 13.124, 23.818], [-0.337, 11.364, 23.914], [-6.476, 8.219, 23.86], [4.263, 9.672, 23.969], [2.761, 5.146, 24.012], [-2.002, 6.706, 23.822]]}}], "notes_on_the_results": {"notes": ["in cells 1 and 2 the two interfaces together are rich in the semiconductor's anions, as the search could choose among a face's endings and add atoms; a real contact with fewer to draw on could have another barrier", "the search could add or remove atoms at the chemical potentials given, as if from a reservoir, and the interface energy includes what that gained; had the two crystals been their only source, with pure elements left over, the same cells would give 2.04 J/m², or less if those elements reacted in turn"]}, "run_times": ["structure search with the learned potential PET-MAD, 4 runs (192 to 279 atoms): 797 to 1,443 s each on 16 vCPUs (AMD EPYC).", "r²SCAN relaxation in our DFT code, 2 runs (192 to 205 atoms): 275 to 592 s each on 16 vCPUs (AMD EPYC, Intel Xeon).", "r²SCAN single point in our DFT code (205 atoms): 1,598 s on 16 vCPUs (Intel Xeon).", "r²SCAN single point in our DFT code (192 atoms): 430 s on 16 vCPUs (Intel Xeon).", "r²SCAN relaxation in our DFT code, 2 runs (270 to 279 atoms): 688 to 1,237 s each on 60 vCPUs (Intel Xeon).", "r²SCAN single point in our DFT code, 2 runs (270 to 279 atoms): 406 to 446 s each on 60 vCPUs (AMD EPYC, Intel Xeon)."]}